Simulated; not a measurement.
{"conductor": "MoSi2 (C11b)", "grain_boundary": "asymmetric 83° boundary (1 0 -1)/(-3 3 -2)", "series": ["Asymmetric high-angle grain boundaries in MoSi2 (C11b)"], "method_of_the_energies": "Plane-wave PAW DFT in our DFT code, at 0 K, without vibrations or spin–orbit coupling. The periodic cell has 264 atoms, and two boundaries about 17 Å apart, which an inversion makes alike. r²SCAN relaxed its atoms (to 0.015 eV/Å, on a coarser mesh, and without the program's test for saddles) and its third vector. The energies are single points on a mesh of 20 k-points in the whole zone, in a single layer along the normal, with a Gaussian smearing of 0.15 eV extrapolated to none, and with the search for lower electronic states on. Those in PBEsol and RPBE are on r²SCAN's structures, scaled evenly to each method's own bulk volume. The plane waves fade out smoothly around 450 eV in r²SCAN, 450 eV in PBEsol and 450 eV in RPBE. The boundary's energy is the excess over the perfect crystal, strained as each grain is, on the same k-points in the plane, so that much of their error cancels.", "method_of_the_resistance": "Landauer transmission at zero bias between two semi-infinite perfect crystals, from plane-wave PAW DFT in our DFT code, in r²SCAN, PBEsol and LAK (the meta-GGA of Lebeda, Aschebrock and Kümmel), all on one structure. The junction's potential comes from a slab of 454 atoms, with about 20 Å or more of each crystal, k-points that span 38 Å or more, a Gaussian smearing of 0.1 eV and no search for lower electronic states. Each crystal's potential comes from a bulk run of its own. The plane waves fade out smoothly around 450 eV in r²SCAN, 300 eV in PBEsol and 570 eV in LAK. The conductance per area, G, is averaged over the electrons' energies at 300 K, with the atoms at rest, and is summed over 128 inequivalent k-points in r²SCAN, on a fixed mesh of 18×14. With G₁ and G₂ the perfect crystals' ballistic conductances, the specific resistance is 1/G − (1/G₁ + 1/G₂)/2, a formula that takes the arriving electrons' directions to be randomised. 1 fΩ m² is 10⁻¹⁵ Ω m². The junction is one boundary of the periodic cell, cut midway to the next on each side, and not relaxed again. The program's second, refined self-consistent run was left out.", "structure_found_by": "Learned potentials only proposed the structures. 4 independent searches, and one more from their best, made 10,582 trials on the learned PET-MAD-XS, many with annealing, that varied the grains' slide and the boundary's number of atoms, and exchanged unlike atoms, at the crystal's own composition. The learned PET-MAD ranked the best, and another learned potential annealed the lowest again. r²SCAN relaxed 13 candidates, and this is the lowest that ended soundly, as the relaxation's mesh ranked them. No larger repeat was tried, and the search kept the boundary to a layer about 10 Å thick.", "tests": "These tests began from our usual meshes, which have a single layer of k-points along the normal. We tested one randomly drawn high-angle boundary in each of nine conductors, in r²SCAN. Grains about 1.7 times as thick changed the energy by at most 3%. Outside MoSi2, they changed the resistance by 4% in Cu and by under 2% in the rest. In six, 18 Å of each crystal in place of 11, and a finer sum over k-points, each changed the resistance by under 1%. MoSi2's changed by 7% with a longer slab and by 2% with a finer sum. Searches twice as long, from other seeds, changed the energy by at most 1.9% for eight boundaries in elemental metals and eight in compounds, but two of their resistances by 5 and 9%. For one boundary each in CoAl, RhAl, IrAl, NiSi and NiSi2, 22 Å of each crystal in place of 15 changed the resistance by at most 0.4%, though a crystal's potential had strayed by up to 0.5 eV. On 15 ordered grain boundaries in 11 conductors, 25 Å of each crystal in the slab changed the resistance by at most 0.5%. As a second code, SIESTA with TBtrans repeated 21 of our smaller general boundaries and faults in PBEsol, on the same structures and by the same formula. Of those, 9 had guests, and all were drawn at random. Our DFT code's whole resistance differed from SIESTA's by a median 0.9%, and by at most 19%.", "lab_check": "We found no usable measurement of the resistance of a boundary or fault in such a compound. On elemental metals' clean boundaries this method missed its lab check, as in earlier studies, since real polycrystals resisted up to several times as much. These energies haven't been compared with measurements.", "geometry": {"chosen": "At random, from the boundaries with unlike planes on the two sides that fit a small periodic cell, are turned by over 15° and lie over 10° from a symmetric one. It stands for a general boundary, but isn't a draw from a real film's.", "lower grain": {"plane": "(1 0 -1)", "along_x": "[-1 -1 -1]"}, "upper grain": {"plane": "(-3 3 -2)", "along_x": "[-1 -1 0]"}, "disorientation_deg": 83, "that_smallest_equivalent_rotation's_axis_from_the_boundary's_normal_deg": 44, "largest_strain_of_either_grain_in_the_plane_percent": 0.14, "r²SCAN_lattice_constants_A": [3.202, 3.202, 7.818]}, "doubts": ["Some of these results are doubtful; see the notes after them."], "energy_J_m2": {"r²SCAN": 1.84, "PBEsol": 1.83, "RPBE": 1.65}, "resistance": {"r²SCAN": {"specific_resistance_fOhm_m2": 36.6, "conductance_per_fOhm_m2": 0.02231, "perfect_crystal's_ballistic_conductance_per_fOhm_m2": {"lower grain": 0.126, "upper grain": 0.118}, "percent_of_channels_reflected": {"lower grain": 82.3, "upper grain": 81.1}, "percent_that_must_reflect_for_want_of_a_channel_at_the_same_wavevector_of_this_cell": {"lower grain": 35.0, "upper grain": 30.0}, "change_in_the_resistance_on_every_other_k_point_percent": 7.9}, "PBEsol": {"specific_resistance_fOhm_m2": 31.7, "conductance_per_fOhm_m2": 0.02555, "perfect_crystal's_ballistic_conductance_per_fOhm_m2": {"lower grain": 0.14, "upper grain": 0.13}, "percent_of_channels_reflected": {"lower grain": 81.7, "upper grain": 80.3}, "percent_that_must_reflect_for_want_of_a_channel_at_the_same_wavevector_of_this_cell": {"lower grain": 31.0, "upper grain": 26.0}, "change_in_the_resistance_on_every_other_k_point_percent": 3.0}, "LAK": {"specific_resistance_fOhm_m2": 44.7, "conductance_per_fOhm_m2": 0.01859, "perfect_crystal's_ballistic_conductance_per_fOhm_m2": {"lower grain": 0.113, "upper grain": 0.107}, "percent_of_channels_reflected": {"lower grain": 83.5, "upper grain": 82.6}, "percent_that_must_reflect_for_want_of_a_channel_at_the_same_wavevector_of_this_cell": {"lower grain": 37.0, "upper grain": 33.0}, "change_in_the_resistance_on_every_other_k_point_percent": 10.0}}, "its_range_across_methods_as_percent_of_their_mean": 34.4, "resistivity_that_one_such_boundary_across_a_line_every_10_nm_would_add_uOhm_cm": {"r²SCAN": 366, "PBEsol": 317, "LAK": 447}, "resistance_over_that_of_a_wall_that_scatters_every_electron_at_random": {"r²SCAN": 4.5, "PBEsol": 4.3, "LAK": 4.9}, "copper_by_the_same_methods": {"of": "the mean of six asymmetric high-angle grain boundaries", "specific_resistance_fOhm_m2": {"r²SCAN": 0.185, "PBEsol": 0.184, "LAK": 0.19}, "this_one's_over_that": {"r²SCAN": 200, "PBEsol": 170, "LAK": 240}}, "another_form_of_this_boundary": {"about": "In r²SCAN, the next form, as the relaxation's mesh ranked them.", "energy_J_m2": 1.98, "specific_resistance_fOhm_m2": 34.7}, "the_boundary": {"about": "In r²SCAN, against the perfect crystal with as many atoms. An atom is disturbed if its dozen or so nearest neighbours lie, as a root mean square, over 0.26 Å from their places on either side, where one of the wrong element counts as missing.", "repeat's_area_A2": 108.2, "excess_volume_A3_per_A2": 0.25, "disturbed_atoms_per_nm2": 43.4, "thickness_of_their_layer_A": 7.4, "change_in_pairs_within_2.92_A_per_nm2": {"Si–Si": -0.9, "Si–Mo": -18.5, "Mo–Mo": 0.0}, "shortest_distances_A": {"Si–Si": {"here": 2.35, "in_the_bulk": 2.58}, "Si–Mo": {"here": 2.43, "in_the_bulk": 2.6}, "Mo–Mo": {"here": 2.99, "in_the_bulk": 3.2}}, "roomiest_hole's_distance_to_its_atoms_A": {"here": 2.1, "in_the_bulk": 1.73}}, "structure": {"repeat_in_the_plane_A": [[9.0454, 0.0, 0.0], [-0.0106, 11.9598, 0.0]], "lower_crystal": {"fills_the_heights_below_A": 0.0, "vectors_A": [[-1.1333, 2.99, 0.0], [-3.3894, -2.99, 0.0], [-1.1367, -0.4295, 2.9633]], "atoms_A": [["Mo", 7.344, 2.775, 1.482], ["Si", 5.072, 1.917, 0.488], ["Si", 2.84, 1.073, -0.488]]}, "atoms_between_A": [["Si", 6.201, 10.883, 0.482], ["Si", 1.678, 10.883, 0.481], ["Si", 2.81, 7.898, 0.484], ["Si", 7.333, 7.898, 0.484], ["Si", 0.543, 1.917, 0.49], ["Si", 5.065, 1.917, 0.49], ["Si", 3.938, 4.91, 0.492], ["Si", 8.46, 4.91, 0.492], ["Mo", 5.085, 8.749, 1.467], ["Mo", 0.563, 8.749, 1.467], ["Mo", 3.949, 11.749, 1.474], ["Mo", 8.472, 11.75, 1.474], ["Mo", 1.689, 5.766, 1.484], ["Mo", 6.211, 5.766, 1.484], ["Mo", 2.814, 2.78, 1.493], ["Mo", 7.337, 2.78, 1.493], ["Si", 6.23, 0.637, 2.456], ["Si", 1.707, 0.638, 2.456], ["Si", 8.487, 6.628, 2.477], ["Si", 3.964, 6.628, 2.477], ["Si", 5.09, 3.636, 2.481], ["Si", 0.567, 3.635, 2.481], ["Si", 7.355, 9.621, 2.485], ["Si", 2.833, 9.621, 2.485], ["Si", 0.558, 10.423, 3.426], ["Si", 5.081, 10.423, 3.426], ["Si", 1.679, 7.463, 3.453], ["Si", 6.202, 7.463, 3.452], ["Si", 2.817, 4.498, 3.457], ["Si", 7.34, 4.498, 3.458], ["Si", 3.925, 1.505, 3.486], ["Si", 8.448, 1.506, 3.487], ["Mo", 7.351, 11.303, 4.4], ["Mo", 2.828, 11.303, 4.4], ["Mo", 8.476, 8.318, 4.423], ["Mo", 3.953, 8.318, 4.423], ["Mo", 1.687, 2.372, 4.432], ["Mo", 6.21, 2.372, 4.432], ["Mo", 5.082, 5.336, 4.457], ["Mo", 0.559, 5.336, 4.457], ["Si", 0.674, 0.211, 5.256], ["Si", 5.197, 0.212, 5.256], ["Si", 1.687, 9.155, 5.43], ["Si", 6.209, 9.155, 5.43], ["Si", 3.953, 3.258, 5.456], ["Si", 8.476, 3.257, 5.46], ["Si", 7.347, 6.188, 5.501], ["Si", 2.824, 6.184, 5.502], ["Si", 6.199, 4.078, 6.4], ["Si", 8.416, 9.967, 6.4], ["Si", 3.894, 9.968, 6.401], ["Si", 1.669, 4.079, 6.401], ["Si", 0.516, 6.971, 6.457], ["Si", 5.035, 6.966, 6.462], ["Si", 2.021, 1.677, 6.868], ["Si", 6.546, 1.676, 6.869], ["Si", 3.875, 0.275, 7.267], ["Si", 8.4, 0.274, 7.268], ["Mo", 2.801, 7.905, 7.34], ["Mo", 7.325, 7.906, 7.341], ["Mo", 6.164, 10.966, 7.363], ["Mo", 1.64, 10.965, 7.362], ["Mo", 3.926, 4.85, 7.492], ["Mo", 8.45, 4.874, 7.5], ["Si", 5.16, 8.76, 8.186], ["Si", 0.635, 8.765, 8.187], ["Si", 6.148, 5.919, 8.469], ["Si", 1.634, 5.919, 8.47], ["Mo", 6.18, 3.373, 8.776], ["Mo", 1.662, 3.372, 8.777], ["Si", 8.447, 2.278, 8.869], ["Si", 3.924, 2.28, 8.873], ["Si", 1.644, 0.829, 9.302], ["Si", 6.166, 0.829, 9.302], ["Mo", 3.906, 11.524, 9.595], ["Mo", 8.429, 11.523, 9.595], ["Si", 6.214, 10.27, 9.842], ["Si", 1.689, 10.273, 9.844], ["Si", 3.778, 8.911, 10.075], ["Si", 8.307, 8.904, 10.09], ["Si", 8.428, 6.326, 10.106], ["Si", 3.906, 6.355, 10.265], ["Mo", 6.161, 7.673, 10.335], ["Mo", 1.636, 7.675, 10.337], ["Si", 6.179, 5.1, 10.76], ["Si", 1.648, 5.102, 10.76], ["Mo", 8.433, 3.854, 10.923], ["Mo", 3.911, 3.858, 10.932], ["Si", 1.647, 2.559, 11.225], ["Si", 6.167, 2.558, 11.225], ["Si", 8.434, 1.266, 11.431], ["Si", 3.911, 1.266, 11.433], ["Mo", 6.171, -0.008, 11.778], ["Mo", 1.65, -0.008, 11.779], ["Si", 3.905, 10.686, 12.016], ["Si", 8.428, 10.687, 12.017], ["Si", 6.152, 9.372, 12.267], ["Si", 1.628, 9.373, 12.268], ["Mo", 3.903, 8.106, 12.493], ["Mo", 8.426, 8.115, 12.506], ["Si", 1.633, 6.822, 12.714], ["Si", 6.169, 6.823, 12.714], ["Si", 8.429, 5.528, 12.898], ["Si", 3.906, 5.527, 12.912], ["Mo", 1.645, 4.25, 13.213], ["Mo", 6.168, 4.25, 13.213], ["Si", 3.906, 2.997, 13.428], ["Si", 8.429, 2.996, 13.428], ["Si", 6.169, 1.689, 13.71], ["Si", 1.647, 1.69, 13.71], ["Mo", 3.909, 0.421, 13.963], ["Mo", 8.432, 0.422, 13.964], ["Si", 6.161, 11.106, 14.213], ["Si", 1.638, 11.106, 14.213], ["Si", 8.42, 9.786, 14.449], ["Si", 3.898, 9.787, 14.453], ["Mo", 1.64, 8.522, 14.714], ["Mo", 6.158, 8.522, 14.714], ["Si", 3.9, 7.251, 14.939], ["Si", 8.423, 7.251, 14.94], ["Si", 6.164, 5.95, 15.189], ["Si", 1.64, 5.95, 15.19], ["Mo", 8.427, 4.686, 15.425], ["Mo", 3.904, 4.685, 15.426], ["Si", 6.167, 3.42, 15.675], ["Si", 1.644, 3.419, 15.675], ["Si", 8.43, 2.117, 15.924], ["Si", 3.907, 2.117, 15.924], ["Mo", 6.169, 0.844, 16.176], ["Mo", 1.647, 0.844, 16.176], ["Si", 3.898, 11.533, 16.414], ["Si", 8.421, 11.532, 16.414]], "upper_crystal": {"fills_the_heights_above_A": 16.546, "vectors_A": [[4.5227, 0.0, 0.0], [-0.0106, 11.9598, 0.0], [-2.258, -3.8434, 0.7409]], "atoms_A": [["Mo", 3.91, -3.004, 16.916], ["Si", 3.908, -0.427, 16.42], ["Si", 3.906, 2.105, 15.932]]}}, "notes_on_the_results": {"doubts": ["This conductor has so few channels that over a quarter find none across the boundary at the same wavevector of this repeat. A boundary with no short repeat may resist quite differently.", "In r²SCAN, PBEsol and LAK: a crystal has few channels. "]}, "run_times": ["r²SCAN relaxation of the bulk, in our DFT code (3 atoms): 53 s on 16 vCPUs (AMD EPYC).", "r²SCAN relaxation of the two strained crystals, in our DFT code (3 atoms): 32 s on one H100.", "search for the boundary's low forms, on the learned potentials PET-MAD-XS and PET-MAD, 5 runs: 6,017 to 6,080 s each on 32 vCPUs (AMD EPYC, Intel Xeon).", "anneals by molecular dynamics, and relaxations with a learned potential, and not DFT, 2 runs (258 to 264 atoms): 676 to 688 s each on one shared H100.", "r²SCAN relaxation of a form of the boundary, in our DFT code, 13 runs (258 to 264 atoms): 12 to 26 s each on one H200.", "r²SCAN single points of the grains' perfect crystals, in our DFT code, 2 runs (3 atoms): 11 to 16 s each on one H200.", "r²SCAN single point of the bicrystal, in our DFT code, 2 runs (258 to 264 atoms): 73 to 91 s each on one H200.", "PBEsol relaxation of the bulk, in our DFT code (3 atoms): 36 s on 16 vCPUs (AMD EPYC).", "PBEsol single point of the bicrystal, in our DFT code (264 atoms): 49 s on one H200.", "PBEsol single points of the grains' perfect crystals, in our DFT code (3 atoms): 17 s on one H200.", "RPBE relaxation of the bulk, in our DFT code (3 atoms): 35 s on 16 vCPUs (AMD EPYC).", "RPBE single point of the bicrystal, in our DFT code (264 atoms): 54 s on one H200.", "RPBE single points of the grains' perfect crystals, in our DFT code (3 atoms): 17 s on one H200.", "r²SCAN transmission in our DFT code, 2 runs (452 to 454 atoms): 362 to 375 s each on one H200.", "PBEsol transmission in our DFT code (454 atoms): 412 s on one H200.", "LAK transmission in our DFT code (454 atoms): 588 s on one H200."]}